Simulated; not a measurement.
{"property": "migration barrier of a dopant or an impurity", "host": "Cu2O", "host_structure": "cuprite", "guest": "Na", "defect": "interstitial Na", "charge": 1, "unpaired_electrons": 0, "choice_of_charge": "Only this charge was tried. It needn't be the stable one at a given Fermi level.", "definition": "The highest point of the lowest path that was found on which the guest can travel without end in at least one direction, counted from the defect's lowest form (a form is a relaxed local minimum), at a fixed charge and spin. As for diffusion in equilibrium, the path needn't pass through that form, though a guest that starts there has to get out of it first. The guest may take a host atom's site while that atom stays beside it (within 3.3 Å for the lowest form, unless the path has a lower one, and about 4.7 Å on the way, or 0.3 Å more in the larger cell). It leaves out the energy to form the defect, and any trapping at others.", "method": "Plane-wave PAW DFT in our DFT code, on the host's r²SCAN lattice, with the supercell fixed and all atoms free. Forms were relaxed from many starts and joined by climbing-image elastic bands, in r²SCAN at 420 eV, in 96 sites with one mean-value k-point. The search then went on from its low forms and hops in 192 sites with one mean-value k-point. In all it took 77 relaxations and 40 bands in r²SCAN. r²SCAN's barrier is from single points on the deciding structures, at 520 eV with 2×2×2 k-points. HSE06's adds to each of those the change from r²SCAN to HSE06 in the 96-site cell, where both relaxed the forms and the bands. HSE06 had no search of its own. The barrier has no spin polarisation. Single points at 420 eV, with the searches' k-points, then tested the lowest form and the highest saddle against r²SCAN's triplet and, if that lay under 2.5 eV above, against a start with opposite spins. Warnings about magnetism can come from those. A charged cell has a uniform background, and no correction, which would nearly cancel in a barrier. There is no zero-point, thermal, spin–orbit or added dispersion term.", "known_errors": "Against measured barriers of interstitials, r²SCAN missed 13 in covalent semiconductors, mostly silicon, by 0.11 eV on average (at worst 0.75 too low); 5 of H, Li and He in TiO₂, SnO₂ and In₂O₃ by 0.42 eV on average (at worst 1.15 too low); and 10 loosely measured ones, most in nitrides, by 0.43 eV on average (at worst 1.15 too low). HSE06 did about as well. None was of a halogen or in HfO₂, ZrO₂ or Al₂O₃, and a measured barrier can include trapping or be along a harder direction. The search can miss a lower form or path. A second one, with other random starts and twice the effort, moved 3 of 97 barriers by over 0.1 eV. VASP, on the same structures, came within 0.02 eV of 18 r²SCAN barriers of closed-shell defects in hosts with a gap, on average, and 0.11 at worst.", "migration_barrier_eV": {"r2SCAN": 0.13, "HSE06": 0.17}, "r2SCAN_barrier_is_for_travel": "in all three dimensions", "directions": {"about": "These are r²SCAN's as relaxed, and those by extent count from form A. Directions and planes are in the conventional cell, and stand for their equivalents, which together may span more dimensions than one path does. All but the lowest had a lighter search, and so are upper bounds.", "r2SCAN_barriers_by_extent_of_travel_eV": {"in all three dimensions": 0.13}}, "path": {"about": "Structures and energies here are r²SCAN's as relaxed, before the final single points, and energies count from form A. A letter stands for all of a form's copies by symmetry, and a hop may be taken either way. Up to five of the lowest forms are listed, with those on the path. Other atoms than those named may lie well off their sites.", "forms": {"A": {"r2SCAN_energy_eV": 0.0, "is": "Na between the sites. Nearest to the guest are 4 O at 2.26 to 2.27 Å, 2 Cu at 2.53 Å and 4 Cu at 2.79 to 2.80 Å."}, "B": {"r2SCAN_energy_eV": 0.17, "is": "Na between the sites, with a displaced Cu atom 2.9 Å from it. Nearest to the guest are 4 O at 2.18 to 2.47 Å and 1 Cu at 2.67 Å."}}, "hops": [{"hop": 1, "between": ["A", "A"], "largest_moves": "Na by 1.5 Å and Cu by 1.0 Å", "r2SCAN_energies_along_it_eV": [-0.01, 0.04, 0.13, 0.07, 0.02, 0.0], "is_the_highest": true}], "a_sequence_of_hops_that_repeats": [1, 1], "at_the_highest_saddle": "Nearest to the guest are 3 O at 2.22 to 2.29 Å, 4 Cu at 2.51 to 2.71 Å and 2 O at 2.74 to 2.77 Å."}, "r2SCAN_as_relaxed_by_sites_in_the_supercell_eV": {"96": 0.09, "192": 0.13, "96, for the larger cell's form and saddle": 0.08}, "structures": {"about": "The cells are the host's r²SCAN ones. The atoms are those within 4.5 Å of the guest, in Å from it, as r²SCAN relaxed them. The saddle needn't lie beside the lowest form.", "space_group": "Pn-3m (224)", "conventional_cell_ang": [[4.246, 0.0, 0.0], [0.0, 4.246, 0.0], [0.0, 0.0, 4.246]], "supercell_ang": [[8.491, 8.491, 8.491], [-8.491, 8.491, -8.491], [-8.491, 8.491, 8.491]], "lowest_form": ["Na 0.00 0.00 0.00", "O -1.03 -2.02 0.08", "O 1.04 0.09 -2.01", "O -1.03 2.02 -0.08", "O 1.04 -0.08 2.01", "Cu 0.01 1.79 -1.78", "Cu 0.01 -1.78 1.79", "Cu -2.26 -1.22 -1.08", "Cu -2.26 1.22 1.08", "Cu 2.27 -1.07 -1.21", "Cu 2.27 1.08 1.22", "Cu 0.04 -0.97 -3.15", "Cu -0.03 -3.15 -0.97", "Cu 0.04 0.98 3.15", "Cu -0.03 3.15 0.98", "O -3.09 0.04 -2.17", "O -3.09 -0.03 2.18", "O 3.10 -2.17 0.03", "O 3.10 2.18 -0.03", "Cu -2.09 3.16 -1.06", "Cu -2.09 -3.16 1.07", "Cu 2.10 -1.06 3.16", "Cu 2.10 1.07 -3.16", "Cu -2.06 1.14 -3.25", "Cu -2.06 -1.14 3.26", "Cu 2.07 -3.25 1.14", "Cu 2.07 3.26 -1.14", "Cu -4.17 1.05 -1.07", "Cu -4.17 -1.04 1.08", "Cu 4.18 -1.07 1.05", "Cu 4.18 1.08 -1.04"], "highest_saddle": ["Na 0.00 0.00 0.00", "O -0.43 -0.41 -2.14", "O -0.39 -0.36 2.19", "O 1.60 1.62 0.20", "Cu 1.02 1.03 2.05", "Cu 0.74 -1.89 -1.64", "Cu -1.90 0.75 -1.63", "Cu -1.62 -1.60 1.47", "O 1.59 -2.22 0.07", "O -2.25 1.61 0.07", "Cu 2.80 0.74 -0.91", "Cu 0.73 2.82 -0.91", "Cu 2.77 -1.33 1.19", "Cu -1.35 2.78 1.19", "Cu 0.62 0.64 -3.21", "O -2.46 -2.44 0.02", "Cu 0.66 -1.39 3.31", "Cu 0.64 -3.42 1.11", "Cu -1.41 0.68 3.31", "Cu -3.44 0.66 1.12", "Cu -1.47 -1.45 -3.24", "Cu -1.40 -3.53 -1.04", "Cu -3.54 -1.38 -1.04", "Cu 2.73 2.74 1.15", "O 3.76 -0.34 -2.07", "O -0.36 3.77 -2.06", "Cu 2.70 -3.38 -0.89", "Cu -3.40 2.72 -0.89", "Cu 2.76 -1.45 -3.18", "Cu -1.46 2.78 -3.17"]}, "warnings_in_any_run_including_those_set_aside": {"cutoff_below_recommended": "The cutoff of 420 eV is below the recommended 500 eV.", "neb_end_point": "The last end point is roughly 0.002 eV above its minimum, with a residual force of 0.0309 eV/Å, so the barrier from this end point is underestimated.", "lost_moment": "An atom or the cell lost its initial magnetic moment.", "no_starting_moments": "The calculation may have missed a lower-energy magnetic state."}, "run_times": ["a first look at one charge, with several r²SCAN relaxations side by side, in our DFT code (97 atoms): 283 s on 16 vCPUs (AMD EPYC).", "a stretch of the search, which is many r²SCAN relaxations and elastic bands, in our DFT code, 3 runs (97 to 193 atoms): 2,991 to 6,423 s each on 16 vCPUs (AMD EPYC).", "r²SCAN single point, in our DFT code, 2 runs (97 atoms): 31 to 35 s each on 16 vCPUs (AMD EPYC).", "r²SCAN single point, at the higher cutoff and on the finer mesh, in our DFT code, 4 runs (193 atoms): 313 to 401 s each on 16 vCPUs (AMD EPYC).", "relaxations in r²SCAN and then in HSE06, in our DFT code, 2 runs (97 atoms): 168 to 230 s each on 16 vCPUs (AMD EPYC).", "elastic bands in r²SCAN and then in HSE06, with their ends' relaxations, in our DFT code, 2 runs (97 atoms): 874 to 1,008 s each on 16 vCPUs (AMD EPYC).", "HSE06 single point, in our DFT code (97 atoms): 130 s on 16 vCPUs (AMD EPYC).", "r²SCAN single points that test a closed shell against spin-polarised states, in our DFT code (193 atoms): 671 s on 16 vCPUs (AMD EPYC).", "r²SCAN and HSE06 single points that test a closed shell against spin-polarised states, in our DFT code, 2 runs (97 atoms): 770 to 866 s each on 16 vCPUs (AMD EPYC)."]}